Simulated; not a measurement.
{"series": "Core levels of the products of the adsorption of Si2Cl6 on the metals, nitrides and oxides that meet in selective deposition", "what_changes": "the surface", "about": "These values are gathered from the members' own records, and the series may have further members that aren't given here. A pair of members is compared in the methods that have both. The methods disagree on it if two put it in opposite orders, each by more than any stated margin, and it's otherwise too close to tell if one is within that margin. Signs are counted likewise. A percentage is null where the mean size is within the margin. Agreement between methods doesn't show that they're right.", "quantities": [{"quantity": "Si 2p3/2 binding energy from the Fermi level, in eV", "methods_and_checks": ["Plane-wave PAW DFT in VASP 6.6.1, as the difference of total energies with and without a core hole, corrected on a surface for the hole's periodic images. Each functional takes the same structure, which r²SCAN+rVV10 in our DFT code relaxed, mostly from a learned potential's proposal. Each element's binding energies are tied to one measured line, so the functionals' agreement on their size shows little, and it's their changes between members that test them. The runs have a frozen core, and on our test molecules r²SCAN's 2p shifts of Al, Si, P and S were on average 6 to 7% larger than all-electron PySCF's, by up to 0.6 eV, and some metals' were off by as large a share or more. A small shift whose initial- and final-state parts nearly cancel can be off by a larger one. A member with unlike atoms of an element gives the sort that its note names. Unless the quantity names an element, that atom can be of another element from one member to the next, as the one that binds comes first. Outside metals each face has its own zero, its vacuum level, so a change of binding energy between faces includes that of their potentials, and spectra wouldn't show it as it stands. Members can differ in their site and coverage, and their own records have the known errors."], "members": [{"member": "bare Cu(111)", "note": "2p3/2 of Si in Cl5Si2, bonded to 2 Cl and Si, and to 3 Cu of the surface; its sort is unchecked against measurements", "r²SCAN": 100.96, "RPBE": 100.95, "PBEsol": 100.98}, {"member": "bare Co(0001)", "note": "2p3/2 of Si in ClSi, bonded to Cl, and to 3 Co of the surface; its sort is unchecked against measurements", "r²SCAN": 99.87, "RPBE": 99.97, "PBEsol": 100.08}, {"member": "bare Ru(0001)", "note": "2p3/2 of Si in ClSi, bonded to Cl, and to 3 Ru of the surface; its sort is unchecked against measurements", "r²SCAN": 99.83, "RPBE": 99.86, "PBEsol": 99.97}, {"member": "Ru(0001), with a quarter layer of O in hcp hollows (2×2)", "note": "2p3/2 of Si in Cl4Si2, bonded to 2 Cl and Si, and to 2 Ru of the surface; its sort is unchecked against measurements", "r²SCAN": 100.59, "RPBE": 100.59, "PBEsol": 100.65}, {"member": "bare Mo(110)", "note": "2p3/2 of Si in ClSi, bonded to Cl, and to 4 Mo of the surface; its sort is unchecked against measurements", "r²SCAN": 99.4, "RPBE": 99.47, "PBEsol": 99.6}, {"member": "Mo(110), with half a layer of O in threefold hollows (2×1)", "note": "2p3/2 of Si in Cl4Si2, bonded to 2 Cl and Si, and to O of the surface; its sort is unchecked against measurements", "r²SCAN": 102.58, "RPBE": 102.44, "PBEsol": 102.42}, {"member": "bare W(110)", "note": "2p3/2 of Si in ClSi, bonded to Cl, and to 4 W of the surface; its sort is unchecked against measurements", "r²SCAN": 99.51, "RPBE": 99.57, "PBEsol": 99.69}], "agreement": {"margin": 0.1, "all methods": {"on_each_member's_sign": {"agree": 7, "disagree": 0}, "on_each_pair's_order": {"agree": 19, "disagree": 0, "too_close_to_tell": 2}}, "RPBE against r²SCAN": {"on_each_member's_sign": {"agree": 7, "disagree": 0}, "on_each_pair's_order": {"agree": 19, "disagree": 0, "too_close_to_tell": 2}, "mean_difference": 0.0157, "mean_absolute_difference_as_percent_of_the_mean_size": 0.1, "mean_absolute_difference_in_changes_between_members_as_percent_of_their_mean_size": 7.1}, "PBEsol against r²SCAN": {"on_each_member's_sign": {"agree": 7, "disagree": 0}, "on_each_pair's_order": {"agree": 19, "disagree": 0, "too_close_to_tell": 2}, "mean_difference": 0.0929, "mean_absolute_difference_as_percent_of_the_mean_size": 0.1, "mean_absolute_difference_in_changes_between_members_as_percent_of_their_mean_size": 12.0}}}, {"quantity": "shift from free Si2Cl6's Si bonded to 3 Cl and Si, in eV", "methods_and_checks": ["Plane-wave PAW DFT in VASP 6.6.1, as the difference of total energies with and without a core hole, corrected on a surface for the hole's periodic images. Each functional takes the same structure, which r²SCAN+rVV10 in our DFT code relaxed, mostly from a learned potential's proposal. Each element's binding energies are tied to one measured line, so the functionals' agreement on their size shows little, and it's their changes between members that test them. The runs have a frozen core, and on our test molecules r²SCAN's 2p shifts of Al, Si, P and S were on average 6 to 7% larger than all-electron PySCF's, by up to 0.6 eV, and some metals' were off by as large a share or more. A small shift whose initial- and final-state parts nearly cancel can be off by a larger one. A member with unlike atoms of an element gives the sort that its note names. Unless the quantity names an element, that atom can be of another element from one member to the next, as the one that binds comes first. Outside metals each face has its own zero, its vacuum level, so a change of binding energy between faces includes that of their potentials, and spectra wouldn't show it as it stands. Members can differ in their site and coverage, and their own records have the known errors."], "members": [{"member": "bare Cu(111)", "note": "2p3/2 of Si in Cl5Si2, bonded to 2 Cl and Si, and to 3 Cu of the surface; counted from free Si2Cl6's Si bonded to 3 Cl and Si; its sort is unchecked against measurements", "r²SCAN": -3.37, "RPBE": -3.39, "PBEsol": -3.15}, {"member": "bare Co(0001)", "note": "2p3/2 of Si in ClSi, bonded to Cl, and to 3 Co of the surface; counted from free Si2Cl6's Si bonded to 3 Cl and Si; its sort is unchecked against measurements", "r²SCAN": -4.3, "RPBE": -4.2, "PBEsol": -3.87}, {"member": "bare Ru(0001)", "note": "2p3/2 of Si in ClSi, bonded to Cl, and to 3 Ru of the surface; counted from free Si2Cl6's Si bonded to 3 Cl and Si; its sort is unchecked against measurements", "r²SCAN": -4.3, "RPBE": -4.23, "PBEsol": -3.91}, {"member": "Ru(0001), with a quarter layer of O in hcp hollows (2×2)", "note": "2p3/2 of Si in Cl4Si2, bonded to 2 Cl and Si, and to 2 Ru of the surface; counted from free Si2Cl6's Si bonded to 3 Cl and Si; its sort is unchecked against measurements", "r²SCAN": -3.38, "RPBE": -3.34, "PBEsol": -3.1}, {"member": "bare Mo(110)", "note": "2p3/2 of Si in ClSi, bonded to Cl, and to 4 Mo of the surface; counted from free Si2Cl6's Si bonded to 3 Cl and Si; its sort is unchecked against measurements", "r²SCAN": -5.15, "RPBE": -5.03, "PBEsol": -4.71}, {"member": "Mo(110), with half a layer of O in threefold hollows (2×1)", "note": "2p3/2 of Si in Cl4Si2, bonded to 2 Cl and Si, and to O of the surface; counted from free Si2Cl6's Si bonded to 3 Cl and Si; its sort is unchecked against measurements", "r²SCAN": -1.51, "RPBE": -1.61, "PBEsol": -1.47}, {"member": "bare W(110)", "note": "2p3/2 of Si in ClSi, bonded to Cl, and to 4 W of the surface; counted from free Si2Cl6's Si bonded to 3 Cl and Si; its sort is unchecked against measurements", "r²SCAN": -4.76, "RPBE": -4.7, "PBEsol": -4.45}, {"member": "hydroxylated monoclinic HfO₂(-111), with 2.3 terminal OH and 2.3 bridging OH per nm²", "note": "2p3/2 of Si in Cl5Si2, bonded to 3 Cl and Si, and to O of the surface; counted from free Si2Cl6's Si bonded to 3 Cl and Si; its sort is unchecked against measurements", "r²SCAN": -1.63, "HSE06": -1.59, "PBEsol": -1.65}], "agreement": {"margin": 0.1, "all methods": {"on_each_member's_sign": {"agree": 8, "disagree": 0}, "on_each_pair's_order": {"agree": 26, "disagree": 0, "too_close_to_tell": 2}}, "PBEsol against r²SCAN": {"on_each_member's_sign": {"agree": 8, "disagree": 0}, "on_each_pair's_order": {"agree": 26, "disagree": 0, "too_close_to_tell": 2}, "mean_difference": 0.261, "mean_absolute_difference_as_percent_of_the_mean_size": 7.5, "mean_absolute_difference_in_changes_between_members_as_percent_of_their_mean_size": 12.7}, "RPBE against r²SCAN": {"on_each_member's_sign": {"agree": 7, "disagree": 0}, "on_each_pair's_order": {"agree": 19, "disagree": 0, "too_close_to_tell": 2}, "mean_difference": 0.0386, "mean_absolute_difference_as_percent_of_the_mean_size": 1.9, "mean_absolute_difference_in_changes_between_members_as_percent_of_their_mean_size": 6.4}}}, {"quantity": "Cl 2p3/2 binding energy from the Fermi level, in eV", "methods_and_checks": ["Plane-wave PAW DFT in VASP 6.6.1, as the difference of total energies with and without a core hole, corrected on a surface for the hole's periodic images. Each functional takes the same structure, which r²SCAN+rVV10 in our DFT code relaxed, mostly from a learned potential's proposal. Each element's binding energies are tied to one measured line, so the functionals' agreement on their size shows little, and it's their changes between members that test them. The runs have a frozen core, and on our test molecules r²SCAN's 2p shifts of Al, Si, P and S were on average 6 to 7% larger than all-electron PySCF's, by up to 0.6 eV, and some metals' were off by as large a share or more. A small shift whose initial- and final-state parts nearly cancel can be off by a larger one. A member with unlike atoms of an element gives the sort that its note names. Unless the quantity names an element, that atom can be of another element from one member to the next, as the one that binds comes first. Outside metals each face has its own zero, its vacuum level, so a change of binding energy between faces includes that of their potentials, and spectra wouldn't show it as it stands. Members can differ in their site and coverage, and their own records have the known errors."], "members": [{"member": "bare Cu(111)", "note": "2p3/2 of Cl, bonded to 3 Cu of the surface; its sort is unchecked against measurements", "r²SCAN": 198.29, "RPBE": 198.34, "PBEsol": 198.36}, {"member": "bare Co(0001)", "note": "2p3/2 of Cl, bonded to 3 Co of the surface; its sort is unchecked against measurements", "r²SCAN": 198.48, "RPBE": 198.52, "PBEsol": 198.58}, {"member": "bare Ru(0001)", "note": "2p3/2 of Cl, bonded to 3 Ru of the surface; its sort is unchecked against measurements", "r²SCAN": 198.88, "RPBE": 198.94, "PBEsol": 199.02}, {"member": "Ru(0001), with a quarter layer of O in hcp hollows (2×2)", "note": "2p3/2 of Cl, bonded to 3 Ru of the surface; its sort is unchecked against measurements", "r²SCAN": 198.53, "RPBE": 198.61, "PBEsol": 198.69}, {"member": "bare Mo(110)", "note": "2p3/2 of Cl, bonded to 3 Mo of the surface; its sort is unchecked against measurements", "r²SCAN": 199.24, "RPBE": 199.28, "PBEsol": 199.34}, {"member": "Mo(110), with half a layer of O in threefold hollows (2×1)", "note": "2p3/2 of Cl, bonded to 3 Mo of the surface; its sort is unchecked against measurements", "r²SCAN": 198.84, "RPBE": 198.9, "PBEsol": 198.96}, {"member": "bare W(110)", "note": "2p3/2 of Cl, bonded to 3 W of the surface; its sort is unchecked against measurements", "r²SCAN": 199.6, "RPBE": 199.65, "PBEsol": 199.69}], "agreement": {"margin": 0.1, "all methods": {"on_each_member's_sign": {"agree": 7, "disagree": 0}, "on_each_pair's_order": {"agree": 19, "disagree": 0, "too_close_to_tell": 2}}, "RPBE against r²SCAN": {"on_each_member's_sign": {"agree": 7, "disagree": 0}, "on_each_pair's_order": {"agree": 19, "disagree": 0, "too_close_to_tell": 2}, "mean_difference": 0.0543, "mean_absolute_difference_as_percent_of_the_mean_size": 0.0, "mean_absolute_difference_in_changes_between_members_as_percent_of_their_mean_size": 2.9}, "PBEsol against r²SCAN": {"on_each_member's_sign": {"agree": 7, "disagree": 0}, "on_each_pair's_order": {"agree": 19, "disagree": 0, "too_close_to_tell": 2}, "mean_difference": 0.111, "mean_absolute_difference_as_percent_of_the_mean_size": 0.1, "mean_absolute_difference_in_changes_between_members_as_percent_of_their_mean_size": 6.7}}}, {"quantity": "shift from free Si2Cl6's Cl bonded to Si, in eV", "methods_and_checks": ["Plane-wave PAW DFT in VASP 6.6.1, as the difference of total energies with and without a core hole, corrected on a surface for the hole's periodic images. Each functional takes the same structure, which r²SCAN+rVV10 in our DFT code relaxed, mostly from a learned potential's proposal. Each element's binding energies are tied to one measured line, so the functionals' agreement on their size shows little, and it's their changes between members that test them. The runs have a frozen core, and on our test molecules r²SCAN's 2p shifts of Al, Si, P and S were on average 6 to 7% larger than all-electron PySCF's, by up to 0.6 eV, and some metals' were off by as large a share or more. A small shift whose initial- and final-state parts nearly cancel can be off by a larger one. A member with unlike atoms of an element gives the sort that its note names. Unless the quantity names an element, that atom can be of another element from one member to the next, as the one that binds comes first. Outside metals each face has its own zero, its vacuum level, so a change of binding energy between faces includes that of their potentials, and spectra wouldn't show it as it stands. Members can differ in their site and coverage, and their own records have the known errors."], "members": [{"member": "bare Cu(111)", "note": "2p3/2 of Cl, bonded to 3 Cu of the surface; counted from free Si2Cl6's Cl bonded to Si; its sort is unchecked against measurements", "r²SCAN": -3.32, "RPBE": -3.38, "PBEsol": -3.14}, {"member": "bare Co(0001)", "note": "2p3/2 of Cl, bonded to 3 Co of the surface; counted from free Si2Cl6's Cl bonded to Si; its sort is unchecked against measurements", "r²SCAN": -2.97, "RPBE": -3.03, "PBEsol": -2.74}, {"member": "bare Ru(0001)", "note": "2p3/2 of Cl, bonded to 3 Ru of the surface; counted from free Si2Cl6's Cl bonded to Si; its sort is unchecked against measurements", "r²SCAN": -2.53, "RPBE": -2.52, "PBEsol": -2.23}, {"member": "Ru(0001), with a quarter layer of O in hcp hollows (2×2)", "note": "2p3/2 of Cl, bonded to 3 Ru of the surface; counted from free Si2Cl6's Cl bonded to Si; its sort is unchecked against measurements", "r²SCAN": -2.72, "RPBE": -2.7, "PBEsol": -2.43}, {"member": "bare Mo(110)", "note": "2p3/2 of Cl, bonded to 3 Mo of the surface; counted from free Si2Cl6's Cl bonded to Si; its sort is unchecked against measurements", "r²SCAN": -2.58, "RPBE": -2.6, "PBEsol": -2.34}, {"member": "Mo(110), with half a layer of O in threefold hollows (2×1)", "note": "2p3/2 of Cl, bonded to 3 Mo of the surface; counted from free Si2Cl6's Cl bonded to Si; its sort is unchecked against measurements", "r²SCAN": -2.52, "RPBE": -2.53, "PBEsol": -2.31}, {"member": "bare W(110)", "note": "2p3/2 of Cl, bonded to 3 W of the surface; counted from free Si2Cl6's Cl bonded to Si; its sort is unchecked against measurements", "r²SCAN": -1.94, "RPBE": -2.0, "PBEsol": -1.81}, {"member": "hydroxylated monoclinic HfO₂(-111), with 2.3 terminal OH and 2.3 bridging OH per nm²", "note": "2p3/2 of Cl, bonded to Hf of the surface; counted from free Si2Cl6's Cl bonded to Si; its sort is unchecked against measurements", "r²SCAN": -3.73, "HSE06": -3.76, "PBEsol": -3.61}], "agreement": {"margin": 0.1, "all methods": {"on_each_member's_sign": {"agree": 8, "disagree": 0}, "on_each_pair's_order": {"agree": 24, "disagree": 0, "too_close_to_tell": 4}}, "PBEsol against r²SCAN": {"on_each_member's_sign": {"agree": 8, "disagree": 0}, "on_each_pair's_order": {"agree": 24, "disagree": 0, "too_close_to_tell": 4}, "mean_difference": 0.212, "mean_absolute_difference_as_percent_of_the_mean_size": 7.6, "mean_absolute_difference_in_changes_between_members_as_percent_of_their_mean_size": 12.6}, "RPBE against r²SCAN": {"on_each_member's_sign": {"agree": 7, "disagree": 0}, "on_each_pair's_order": {"agree": 17, "disagree": 0, "too_close_to_tell": 4}, "mean_difference": -0.0257, "mean_absolute_difference_as_percent_of_the_mean_size": 1.3, "mean_absolute_difference_in_changes_between_members_as_percent_of_their_mean_size": 8.2}}}, {"quantity": "shift from the substrate's own line, of a surface atom that the species has changed, in eV", "methods_and_checks": ["Plane-wave PAW DFT in VASP 6.6.1, as the difference of total energies with and without a core hole, corrected on a surface for the hole's periodic images. Each functional takes the same structure, which r²SCAN+rVV10 in our DFT code relaxed, mostly from a learned potential's proposal. Each element's binding energies are tied to one measured line, so the functionals' agreement on their size shows little, and it's their changes between members that test them. The runs have a frozen core, and on our test molecules r²SCAN's 2p shifts of Al, Si, P and S were on average 6 to 7% larger than all-electron PySCF's, by up to 0.6 eV, and some metals' were off by as large a share or more. A small shift whose initial- and final-state parts nearly cancel can be off by a larger one. A member with unlike atoms of an element gives the sort that its note names. Unless the quantity names an element, that atom can be of another element from one member to the next, as the one that binds comes first. Outside metals each face has its own zero, its vacuum level, so a change of binding energy between faces includes that of their potentials, and spectra wouldn't show it as it stands. Members can differ in their site and coverage, and their own records have the known errors."], "members": [{"member": "bare Cu(111)", "note": "2p3/2 of surface Cu bonded to 9 Cu, and to Si of the species; the mean of 1 at -0.16 and 2 at 0.13 in r²SCAN; its sort is unchecked against measurements", "r²SCAN": 0.03, "RPBE": 0.02, "PBEsol": 0.02}, {"member": "bare Co(0001)", "note": "2p3/2 of surface Co bonded to 9 Co, and to Si of the species; its own record has a doubt; its sort is unchecked against measurements", "r²SCAN": 0.0, "RPBE": -0.05, "PBEsol": -0.08}, {"member": "bare Ru(0001)", "note": "3d5/2 of surface Ru bonded to 9 Ru, and to Si of the species; its sort is unchecked against measurements", "r²SCAN": -0.4, "RPBE": -0.39, "PBEsol": -0.4}, {"member": "Ru(0001), with a quarter layer of O in hcp hollows (2×2)", "note": "3d5/2 of surface Ru bonded to O and 9 Ru, and to Si of the species; its sort is unchecked against measurements", "r²SCAN": -0.26, "RPBE": -0.23, "PBEsol": -0.22}, {"member": "bare Mo(110)", "note": "3d5/2 of surface Mo bonded to 10 Mo, and to 2 Si of the species; its sort is unchecked against measurements", "r²SCAN": -0.28, "RPBE": -0.29, "PBEsol": -0.3}, {"member": "Mo(110), with half a layer of O in threefold hollows (2×1)", "note": "3d5/2 of surface Mo bonded to O and 10 Mo, and to Cl of the species; its sort is unchecked against measurements", "r²SCAN": 0.22, "RPBE": 0.17, "PBEsol": 0.18}, {"member": "bare W(110)", "note": "4f7/2 of surface W bonded to 10 W, and to Cl of the species; its sort is unchecked against measurements", "r²SCAN": -0.18, "RPBE": -0.17, "PBEsol": -0.16}, {"member": "hydroxylated monoclinic HfO₂(-111), with 2.3 terminal OH and 2.3 bridging OH per nm²", "note": "4f7/2 of surface Hf bonded to 6 O, and to Cl of the species; its sort is unchecked against measurements", "r²SCAN": 0.19, "HSE06": 0.23, "PBEsol": 0.16}], "agreement": {"margin": 0.1, "all methods": {"on_each_member's_sign": {"agree": 6, "disagree": 0, "too_close_to_tell": 2}, "on_each_pair's_order": {"agree": 21, "disagree": 0, "too_close_to_tell": 7}}, "PBEsol against r²SCAN": {"on_each_member's_sign": {"agree": 6, "disagree": 0, "too_close_to_tell": 2}, "on_each_pair's_order": {"agree": 21, "disagree": 0, "too_close_to_tell": 7}, "mean_difference": -0.015, "mean_absolute_difference_as_percent_of_the_mean_size": 15.4, "mean_absolute_difference_in_changes_between_members_as_percent_of_their_mean_size": 16.0}, "RPBE against r²SCAN": {"on_each_member's_sign": {"agree": 5, "disagree": 0, "too_close_to_tell": 2}, "on_each_pair's_order": {"agree": 16, "disagree": 0, "too_close_to_tell": 5}, "mean_difference": -0.01, "mean_absolute_difference_as_percent_of_the_mean_size": 12.4, "mean_absolute_difference_in_changes_between_members_as_percent_of_their_mean_size": 13.9}}}]}